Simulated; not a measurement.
{"formula": "Al5O7(OH)", "space_group": "P6_3mc", "property": "electric field gradients and quadrupole couplings", "method": {"name": "r²SCAN", "program": "dft", "known_error": "In our tests on 74 crystals, 83 quadrupole couplings of various elements lay typically 10% from the measured ones, and within 25% four times in five, though small ones can be far off."}, "notes": ["The gradients are for atoms at rest. Vzz is the tensor's principal value of largest size. A coupling is the size of eQVzz/h, for the isotope's tabulated quadrupole moment Q (Stone, IAEA, INDC(NDS)-0833, 2021). A site's number counts its element's sites in the structure's order.", "Our tests had no ²H. Where water or a CH₃, NH₃ or NH₄ group turns, a measured coupling is an average, and can be far smaller.", "The remaining notes are on the crystal's structure and ground state.", "The gap in r²SCAN is typically 20 to 30% too narrow, by our tests."], "caution": "The crystal's structure or ground state is in some doubt; see the notes after the results.", "values": {"sites": {"Al1": {"Vzz_1e21_V_per_m2": 1.82, "asymmetry": 0.0, "Vzz_axis": "along c (towards a neighbouring O)", "isotope": "27Al", "quadrupole_coupling_size_MHz": 6.44, "highest_NQR_line_MHz": 1.93}, "Al2": {"Vzz_1e21_V_per_m2": 0.59, "asymmetry": 0.0, "Vzz_axis": "along c", "isotope": "27Al", "quadrupole_coupling_size_MHz": 2.08, "highest_NQR_line_MHz": 0.624}, "Al3": {"Vzz_1e21_V_per_m2": 1.37, "asymmetry": 0.74, "Vzz_axis": "towards a neighbouring O", "isotope": "27Al", "quadrupole_coupling_size_MHz": 4.87, "highest_NQR_line_MHz": 1.35}, "O1": {"Vzz_1e21_V_per_m2": 10.5, "asymmetry": 0.0, "isotope": "17O", "quadrupole_coupling_size_MHz": 6.51, "highest_NQR_line_MHz": 1.95}, "O2": {"Vzz_1e21_V_per_m2": 2.43, "asymmetry": 0.0, "isotope": "17O", "quadrupole_coupling_size_MHz": 1.51, "highest_NQR_line_MHz": 0.452}, "O3": {"Vzz_1e21_V_per_m2": -4.69, "asymmetry": 0.5, "isotope": "17O", "quadrupole_coupling_size_MHz": 2.9, "highest_NQR_line_MHz": 0.832}, "O4": {"Vzz_1e21_V_per_m2": 2.97, "asymmetry": 0.09, "isotope": "17O", "quadrupole_coupling_size_MHz": 1.84, "highest_NQR_line_MHz": 0.55}, "H": {"Vzz_1e21_V_per_m2": 3.6, "asymmetry": 0.0, "isotope": "2H", "quadrupole_coupling_size_MHz": 0.249, "highest_NQR_line_MHz": 0.187}}}, "structure": {"cell": {"a": 5.577, "c": 8.763}, "sites": [["Al", "2b", "1/3", "2/3", 0], ["Al", "2b", "1/3", "2/3", 0.3893], ["Al", "6c", 0.1657, 0.8343, 0.6823], ["O", "2a", 0, 0, 0.0632], ["O", "2b", "1/3", "2/3", 0.7932], ["O", "6c", 0.1659, 0.8341, 0.2852], ["O", "6c", 0.4856, 0.5144, 0.5469], ["H", "2a", 0, 0, 0.4516]], "relaxed_in": "r²SCAN", "starting_structure": "a calculated one from the Materials Project"}, "ground_state": {"method": "r²SCAN", "program": "dft", "energy_above_hull_meV_per_atom": 6, "magnetic_order": "none"}, "notes_on_the_results": {"notes": ["By Löwdin's projections, Al1's p orbital along the axis of Vzz holds 0.35 electrons, and the two across it 0.38 each on average; Al2's p orbital along the axis of Vzz holds 0.41 electrons, and the two across it 0.41 each on average; Al3's p orbital along the axis of Vzz holds 0.40 electrons, and the two across it 0.42 each on average. These counts move charge from anions to cations, so they compare only between sites with like neighbours, and to about 0.03 electron. In our tests an imbalance of under 0.2 electron followed the gradient poorly.", "The remaining notes are on the crystal's structure and ground state.", "Learned potentials relaxed some other structures of this formula and put them higher, and DFT didn't calculate them, so one may still be lower."]}, "run_times": {"this_property": ["r²SCAN single point with electric field gradients (28 atoms, 245 k-points): 29 s on 4 vCPUs (Intel Xeon).", "r²SCAN single point (28 atoms, 245 k-points): 43 s on 4 vCPUs (Intel Xeon).", "Together these used 4.8 vCPU-minutes."]}}